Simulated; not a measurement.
{"formula": "InZrTe", "space_group": "I4/mmm", "property": "band gap", "method": {"name": "HSE06, without phonons or spin–orbit coupling, but for the values that name the coupling", "program": "dft", "known_error": "In our tests HSE06 closed several narrow gaps, of up to 0.3 eV, and an optical one of 0.75 eV. A zero can also be false where the real crystal has a lower symmetry."}, "notes": ["The calculation keeps the crystal's symmetry, so it could miss a gap that needs orbitals or charges to order, or atoms to pair."], "values": {"band_gap_eV": 0.0, "band_gap_with_spin_orbit_eV": 0.0}, "structure": {"cell": {"a": 4.052, "c": 17.689}, "sites": [["In", "4c", 0, 0.5, 0], ["Zr", "4e", 0, 0, 0.1335], ["Te", "4e", 0, 0, 0.3098]], "relaxed_in": "r²SCAN", "starting_structure": "a calculated one from the Alexandria database"}, "ground_state": {"method": "r²SCAN", "program": "dft", "energy_above_hull_meV_per_atom": 68, "band_gap_eV": 0.0, "band_gap_with_spin_orbit_eV": 0.0, "magnetic_order": "none"}, "notes_on_the_results": {"notes": ["When HSE06 is made self-consistent with spin–orbit coupling, there is still no gap."]}, "run_times": {"this_property": ["HSE06 single point with band energies (6 atoms, 147 k-points, bands at 9 k-points): 32 s on 16 vCPUs (Intel Xeon).", "r²SCAN+SOC single point with band energies (6 atoms, 243 k-points, with a search for the band edges over many further k-points): 9 s on 16 vCPUs (Intel Xeon).", "HSE06+SOC single point with band energies (6 atoms, 147 k-points, bands at 5 k-points): 4.0 min on 16 vCPUs (Intel Xeon).", "Together these used 74 vCPU-minutes."]}}